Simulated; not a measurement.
{"subject": "A step of wet etching: the Sc–O bond of Sc(OH)₂(H₂O)–OSc(OH)₂(H₂O), attacked in water by H₃O⁺ (hydrolysis), with 3 further water molecules", "context": "The cluster is a free molecule that stands for one site of Sc₂O₃, with no lattice to hold it. A metal starts with at most four neighbours here, fewer than it has in many solids, and so may react far more easily than its film. Its levels include its uptake of water, which is taken to be fast, so they aren't like for like with a nonmetal's. It can take up only the case's own few waters, which it shares with any second metal, so it may still have too few. The etchant is met in acid baths. Clusters and etchants are crossed systematically, so this needn't be a workable etch, and one step's rate isn't a film's etch rate.", "cluster_smiles": "[OH][Sc]([OH])(<-[OH2])[O:2][Sc:1]([OH])([OH])<-[OH2]", "etchant_smiles": "[OH3+:3]", "numbered_atoms": "1 is the centre, 2 leaves it, and 3 or an atom like it attacks. Protons on N, O, S and halogens are free to move, so the names are of the starting forms.", "total_charge": 1, "method": {"search": "A learned potential (OrbMol-v2), with a correction for the solvent that we fitted to DFT, searched at random for the complexes, intermediates and saddles, with protons passing directly or by way of the other molecules. It kept only paths on which the named etchant breaks the named bond, though a water may bind the centre too, and which leave the cluster's other bonds whole. So an attack by another of the molecules, on another bond or on a capping group may be faster. It also left out structures with a further bridge to a metal, which can be much lower. Most of that search ran on a quicker network that we taught to copy the potential, which then refined the lowest. A second search tried more of the waters on each metal, and other ways of sharing them and their protons, at the minima and saddles of the likelier paths, and a third did so again at those that then seemed to decide the barrier. DFT converged those that seemed clearly lower, and ωB97M-V chose among them. B3LYP-D4 binds each of a metal's ligands about 10 kJ/mol more weakly than ωB97M-V. That, and its liking for H₃O⁺, were then allowed for in choosing those forms, the paths and the side wells. All structures are closed shells, so no path by way of radicals, or of the solid's own electrons and holes, was searched.", "structures_and_vibrations": "B3LYP-D4 in PySCF, in a C-PCM continuum of water with SMD's radii (but at least 2 Å for metals), then converged the lowest candidates, followed each saddle downhill to both its ends by relaxations in short steps, and gave the vibrations, by differences of its forces. Its basis is def2-SVP on H to F, and def2-TZVP on heavier atoms without the main groups' f functions, with diffuse functions on N, chalcogens and halogens. Every structure, vibration and energy here is from DFT or beyond. ", "energies": "Final energies are single points by PySCF, in the def2-TZVPD basis with density fitting, in SMD's continuum of water at 25 °C, with SMD18's radii for Br and I and at least 2 Å for each metal. Elements past Kr have def2's scalar-relativistic core potentials, and there is no other relativity, no spin–orbit coupling and no counterpoise correction. The second continuum is C-PCM, with 1.2 times the van der Waals radii (1.32 Å for H, and at least 2.4 Å for metals) and no surface tensions. The values in a vacuum are on the same structures. There most ions with two or more negative charges don't bind their last electrons, which only the basis holds in. CCSD(T) is a composite estimate of its basis limit in a vacuum, with ωB97M-V's solvation energy added: Hartree–Fock in quadruple zeta, MP2's correlation extrapolated from triple and quadruple zeta (both by PySCF), and Psi4's DLPNO-CCSD(T) less its local MP2 in triple zeta, with its normal cut-offs, but for a tight one on pairs and looser ones on triples. The bases are jun-cc-pV(n+d)Z for H, B to F and Al to Cl, cc-pwCVnZ for the d block, and aug-cc-pwCVnZ less its highest diffuse shell for the heavier p block, with core potentials from Cu on. The d block's outer cores and the heavier p block's d shells are correlated, and other cores are frozen. On 14 small reactions of ours, the local approximation was 0.014 eV (0.6% of their mean size) from canonical CCSD(T) on average, and at most 0.04 eV (3%), and bound every complex a little too weakly.", "charges_and_bond_orders": "Charges, Wiberg's bond orders (both in intrinsic atomic orbitals) and frontier levels are ωB97M-V's in SMD. Atoms are numbered by their lines in that point's own structure, and angles are in degrees.", "free_energies": "A free energy adds to each method's energy the zero-point and thermal terms of a rigid rotor and harmonic oscillator, with Grimme's free-rotor entropy for soft modes, at 1 mol/L. Each state is the lowest arrangement that was found for it, with no symmetry number or entropy of conformers, so values are for one bond. Changes of conformer and of hydrogen bonds, the moves of protons away from an intermediate's centre or within the reactants' and products' complexes, and a metal's uptake of water are all taken to be fast.", "barriers_and_rates": "The barrier is the largest rise in free energy along the path, from the separate reactants, their complex, or any intermediate that is reached before that rise's top. B3LYP-D4, with estimated thermal terms, judges which minima off the path are so reached. But where such a minimum seemed deep enough to raise the barrier, and its way in lay within about 30 kJ/mol of that top, ωB97M-V at 25 °C settles it for all methods. Every method's barrier is along the path that is lowest by ωB97M-V, which needn't be its own lowest. Rates are Eyring's, with no tunnelling or recrossing. The continuum is that of pure water at 25 °C at every temperature, which is a rough stand-in for a hot or concentrated bath, and its own entropy is counted in the energy. Bringing molecules together costs a gas's entropy here, so a barrier from the separate reactants probably grows too fast with temperature, by roughly 15 kJ/mol in 100 K, and these rates give no reliable activation energy."}, "known_errors": "These calculations missed their check against measurements, in every method. On 31 measured rates of molecules in water, ωB97M-V's barriers are 13 kJ/mol (17%) off on average, which is over a hundredfold in rate. It orders 49 of 53 clearly different pairs of molecules' rates rightly, but its differences are about as far off as the measured ones are large. Against 19 etch rates of Si, Ge and their compounds, each taken as one site's barrier, it's 27 kJ/mol (30%) off, and orders only 16 of 21 clear pairs rightly, so it doesn't predict selectivities. Its 22 activation energies are 30 kJ/mol (51%) too low on average. No molecule tested an oxidation, fluoride's attack on Si, or any bond of Si or Ge but Si–O, and nothing tested HfO₂, ZrO₂, a low-k film or any III–V compound but AlN. For metals, ωB97M-V's barriers are 15 kJ/mol (29%) too low on average for eight exchanges on dissolved Al and Ga. Against nine etch rates of metals' oxides they are 44 (54%) too low, and order only 8 of 14 clear pairs rightly. Water's own path also runs in such a bath, so a barrier above water's doesn't mean that this etchant slows the step. In our own tests, three new searches in place of the one, with an earlier and less thorough way of following them up, moved 102 barriers by 4 kJ/mol (6%) on average, 13 of them by over 10, and by at most 26. Converging and vibrating the structures again in a triple-zeta basis on every atom moved 21 smaller cases' barriers by 1.2 kJ/mol (1.4%) on average, and by at most 4. The forces leave out the grid's response. Adding it, on a finer grid, moved 34 structures' free energies by 0.3 kJ/mol on average (0.4% of a typical barrier), and by at most 3.", "separate_reactants": {"about": "The zero of every level is the cluster alone at 1 mol/L, and the etchant together with its waters at 1 mol/L, each in the continuum. The cluster's form has OH(Sc) and OH(Sc)(Sc) in place of the named form's O(Sc)(Sc) and OH₂(Sc), since none was found that is clearly lower by ωB97M-V. Its metal has taken up no more water there, so the other levels include any that it then binds.", "cluster": {"centre": "Sc6", "centre's_charge": 1.46, "centre's_neighbours": [{"atoms": "Sc6–O5", "group": "OH(Sc), which leaves", "length_ang": 2.069, "bond_order": 0.47, "charge": -0.84, "hydrogen_bonds_accepted": 0}, {"atoms": "Sc6–O7", "group": "OH", "length_ang": 1.958, "bond_order": 0.78, "charge": -0.93, "hydrogen_bonds_accepted": 0, "angle_from_the_leaving_atom": 110}, {"atoms": "Sc6–O8", "group": "OH", "length_ang": 1.951, "bond_order": 0.78, "charge": -0.93, "hydrogen_bonds_accepted": 0, "angle_from_the_leaving_atom": 111}, {"atoms": "Sc6–O9", "group": "OH", "length_ang": 2.017, "bond_order": 0.59, "charge": -0.88, "hydrogen_bonds_accepted": 1, "angle_from_the_leaving_atom": 100}], "highest_filled_eV": -10.714, "lowest_empty_eV": 0.479, "imaginary_modes_counted_as_real_per_cm": ["23i"]}, "etchant_with_its_waters": {"molecules": "H₃O⁺ + 3 H₂O", "highest_filled_eV": -12.24, "imaginary_modes_counted_as_real_per_cm": ["30i"]}}, "mechanism": "hydrolysis, in which the metal's uptake of water isn't counted as a step of its own", "lowest_path_found": [{"point": "the reactants' complex", "molecules": "Sc₂H₁₇O₁₁⁺", "free_energy_at_25_C_kJ_per_mol": {"ωB97M-V": -131.9, "PBE0-D3(BJ)": -102.2, "r²SCAN-D4": -120.3, "LC-ωPBE-D3(BJ)": -116.8, "ωB97M-V in C-PCM": -160.4}, "energy_without_thermal_terms_by_ωB97M-V_kJ_per_mol": -208.9, "centre": "Sc6", "centre's_charge": 1.36, "centre's_neighbours": [{"atoms": "Sc6–O5", "group": "OH(Sc), which leaves", "length_ang": 2.087, "bond_order": 0.49, "charge": -0.82, "hydrogen_bonds_accepted": 0}, {"atoms": "Sc6–O7", "group": "OH₂", "length_ang": 2.26, "bond_order": 0.29, "charge": -0.7, "hydrogen_bonds_accepted": 0, "angle_from_the_leaving_atom": 168}, {"atoms": "Sc6–O8", "group": "OH", "length_ang": 1.973, "bond_order": 0.78, "charge": -0.92, "hydrogen_bonds_accepted": 0, "angle_from_the_leaving_atom": 101}, {"atoms": "Sc6–O9", "group": "OH₂", "length_ang": 2.288, "bond_order": 0.27, "charge": -0.71, "hydrogen_bonds_accepted": 0, "angle_from_the_leaving_atom": 91}, {"atoms": "Sc6–O10", "group": "OH", "length_ang": 2.025, "bond_order": 0.61, "charge": -0.87, "hydrogen_bonds_accepted": 1, "angle_from_the_leaving_atom": 91}, {"atoms": "Sc6–O12", "group": "OH₂", "length_ang": 2.218, "bond_order": 0.31, "charge": -0.75, "hydrogen_bonds_accepted": 0, "angle_from_the_leaving_atom": 88}]}, {"point": "saddle 1", "what": "Between the two ends of its descents, Sc6–O5 breaks.", "unstable_mode_per_cm": "80i", "that_mode_mostly_changes": ["O5–Sc6"], "free_energy_at_25_C_kJ_per_mol": {"ωB97M-V": -82.0, "PBE0-D3(BJ)": -61.3, "r²SCAN-D4": -77.6, "LC-ωPBE-D3(BJ)": -71.4, "ωB97M-V in C-PCM": -111.5}, "energy_without_thermal_terms_by_ωB97M-V_kJ_per_mol": -163.7, "centre": "Sc6", "centre's_charge": 1.4, "centre's_neighbours": [{"atoms": "Sc6–O5", "group": "OH(Sc), which leaves", "length_ang": 3.053, "bond_order": 0.07, "charge": -0.84, "hydrogen_bonds_accepted": 1}, {"atoms": "Sc6–O7", "group": "OH", "length_ang": 2.019, "bond_order": 0.6, "charge": -0.88, "hydrogen_bonds_accepted": 1, "angle_from_the_leaving_atom": 83}, {"atoms": "Sc6–O8", "group": "OH", "length_ang": 1.952, "bond_order": 0.82, "charge": -0.9, "hydrogen_bonds_accepted": 0, "angle_from_the_leaving_atom": 162}, {"atoms": "Sc6–O9", "group": "OH₂", "length_ang": 2.203, "bond_order": 0.31, "charge": -0.76, "hydrogen_bonds_accepted": 0, "angle_from_the_leaving_atom": 54}, {"atoms": "Sc6–O10", "group": "OH", "length_ang": 2.026, "bond_order": 0.6, "charge": -0.87, "hydrogen_bonds_accepted": 1, "angle_from_the_leaving_atom": 87}, {"atoms": "Sc6–O13", "group": "OH₂", "length_ang": 2.264, "bond_order": 0.28, "charge": -0.71, "hydrogen_bonds_accepted": 0, "angle_from_the_leaving_atom": 75}]}, {"point": "the products' complex", "molecules": "ScH₁₀O₆⁺ + ScH₇O₅", "free_energy_at_25_C_kJ_per_mol": {"ωB97M-V": -94.8, "PBE0-D3(BJ)": -76.1, "r²SCAN-D4": -90.2, "LC-ωPBE-D3(BJ)": -84.8, "ωB97M-V in C-PCM": -127.0}, "energy_without_thermal_terms_by_ωB97M-V_kJ_per_mol": -166.3, "centre": "Sc6", "centre's_charge": 1.37, "centre's_neighbours": [{"atoms": "Sc6–O5", "group": "OH(Sc), which leaves", "length_ang": 4.163, "bond_order": 0, "charge": -0.89, "hydrogen_bonds_accepted": 1}, {"atoms": "Sc6–O7", "group": "OH₂", "length_ang": 2.193, "bond_order": 0.33, "charge": -0.75, "hydrogen_bonds_accepted": 0}, {"atoms": "Sc6–O8", "group": "OH₂", "length_ang": 2.237, "bond_order": 0.31, "charge": -0.7, "hydrogen_bonds_accepted": 0}, {"atoms": "Sc6–O9", "group": "OH", "length_ang": 1.954, "bond_order": 0.82, "charge": -0.9, "hydrogen_bonds_accepted": 0}, {"atoms": "Sc6–O10", "group": "OH", "length_ang": 2.01, "bond_order": 0.64, "charge": -0.85, "hydrogen_bonds_accepted": 1}, {"atoms": "Sc6–O12", "group": "OH₂", "length_ang": 2.156, "bond_order": 0.38, "charge": -0.73, "hydrogen_bonds_accepted": 0}, {"atoms": "Sc6–O13", "group": "OH₂", "length_ang": 2.275, "bond_order": 0.27, "charge": -0.71, "hydrogen_bonds_accepted": 0}]}], "barrier": {"at_25_C_kJ_per_mol": {"ωB97M-V": 49.9, "PBE0-D3(BJ)": 40.9, "r²SCAN-D4": 42.7, "LC-ωPBE-D3(BJ)": 45.4, "ωB97M-V in C-PCM": 48.9}, "range_over_the_methods_kJ_per_mol": 9.0, "that_range_as_percent_of_ωB97M-V's_barrier": 18, "by_ωB97M-V_it_runs": "from the reactants' complex to saddle 1", "its_parts_by_ωB97M-V_kJ_per_mol": {"energy_in_a_vacuum": 28.8, "the_continuum": 16.4, "zero_point_energy": -0.8, "thermal_enthalpy": -4.9, "minus_T_times_entropy": 10.4}, "the_same_rise_by_the_structures'_B3LYP-D4_kJ_per_mol": 43.2}, "rates": [{"celsius": 25, "barrier_by_ωB97M-V_kJ_per_mol": 49.9, "log10_of_the_rate_per_second_with_1_mol_per_L_of_etchant": {"ωB97M-V": 4.1, "PBE0-D3(BJ)": 5.6, "r²SCAN-D4": 5.3, "LC-ωPBE-D3(BJ)": 4.8, "ωB97M-V in C-PCM": 4.2}}, {"celsius": 80, "barrier_by_ωB97M-V_kJ_per_mol": 51.6, "log10_of_the_rate_per_second_with_1_mol_per_L_of_etchant": {"ωB97M-V": 5.2, "PBE0-D3(BJ)": 6.6, "r²SCAN-D4": 6.3, "LC-ωPBE-D3(BJ)": 5.9, "ωB97M-V in C-PCM": 5.4}}, {"celsius": 160, "barrier_by_ωB97M-V_kJ_per_mol": 54.3, "log10_of_the_rate_per_second_with_1_mol_per_L_of_etchant": {"ωB97M-V": 6.4, "PBE0-D3(BJ)": 7.5, "r²SCAN-D4": 7.3, "LC-ωPBE-D3(BJ)": 7.0, "ωB97M-V in C-PCM": 6.5}}], "net_reaction": {"about": "That bond's reaction with the neutral reagent, between separate molecules in the continuum with no explicit water, each at 1 mol/L but for water, which is pure. The form of [OH][Sc]([OH])(<-[OH2])[O][Sc]([OH])([OH])<-[OH2] that is used has OH(Sc) and OH(Sc)(Sc) in place of the named form's O(Sc)(Sc) and OH₂(Sc), since none was found that is clearly lower by ωB97M-V. Against eight measured equilibria, ωB97M-V's net reactions are 28 kJ/mol (109%) too favourable for the four in which HF replaces a borate's OH, and 6 (47%) off on average for the rest.", "smiles": "O + [OH][Sc]([OH])(<-[OH2])[O][Sc]([OH])([OH])<-[OH2] >> [OH][Sc]([OH])([OH])<-[OH2] + [OH][Sc]([OH])([OH])<-[OH2]", "free_energy_at_25_C_kJ_per_mol": {"ωB97M-V": 34.9, "PBE0-D3(BJ)": 41.7, "r²SCAN-D4": 39.0, "LC-ωPBE-D3(BJ)": 39.7, "CCSD(T)": 38.1, "ωB97M-V in C-PCM": 41.1}, "energy_without_thermal_terms_by_ωB97M-V_kJ_per_mol": 63.3}, "starts_in_the_search": 12336, "series": ["M(OH)₂(H₂O)–OM(OH)₂(H₂O), in which what changes is the element M", "Sc(OH)₂(H₂O)–OSc(OH)₂(H₂O) with each etchant"], "structures_ang": {"the separate cluster": ["O -1.717 0.065 -2.332", "Sc -1.413 0.875 -0.599", "O -2.883 1.906 0.095", "O 0.380 2.009 -0.676", "O -0.789 -0.572 0.709", "Sc 1.168 -1.219 0.883", "O 1.619 -1.503 2.767", "O 1.475 -2.840 -0.157", "O 2.131 0.388 0.133", "H -2.370 0.312 -3.000", "H -3.720 2.187 -0.300", "H 0.440 2.872 -0.238", "H 1.185 1.424 -0.358", "H 1.774 -2.362 3.184", "H 1.221 -3.002 -1.076", "H -1.407 -0.846 1.405", "H 2.907 0.306 -0.440"], "the reactants' complex": ["O 0.650 0.560 -2.151", "Sc 0.699 1.737 -0.270", "O 2.053 3.015 -1.559", "O 2.235 0.596 0.384", "O -0.746 0.439 0.513", "Sc -0.862 -1.643 0.442", "O -0.554 -3.878 0.572", "O -2.817 -1.904 0.461", "O -0.991 -1.738 2.724", "O -0.482 -1.642 -1.547", "O 0.666 3.180 1.060", "O 1.296 -1.716 0.947", "O -0.997 2.850 -1.347", "H 0.261 0.940 -2.953", "H 1.924 3.977 -1.551", "H 2.873 0.937 1.025", "H -1.611 3.360 -0.796", "H -1.237 -4.456 0.197", "H -3.363 -2.094 1.235", "H -1.835 -1.481 3.129", "H -0.303 -1.295 3.245", "H 2.185 2.773 -2.490", "H 0.195 -0.350 -1.994", "H -0.135 -2.423 -2.001", "H 1.576 -2.004 1.828", "H 0.393 4.103 0.986", "H -1.560 0.874 0.807", "H 1.744 -0.807 0.772", "H 0.297 -4.252 0.291", "H -1.554 2.343 -1.959"], "saddle 1": ["O 2.796 -1.986 -0.883", "Sc 0.949 -1.524 -0.414", "O 0.194 -2.416 -2.321", "O -1.166 -1.577 0.145", "O 0.765 0.343 -1.152", "Sc -0.932 2.130 0.650", "O -2.313 0.688 0.348", "O -1.767 3.707 1.441", "O 1.082 2.610 -0.103", "O -0.047 1.224 2.231", "O 1.390 -0.739 1.541", "O 0.788 -3.619 0.446", "O -1.381 2.819 -1.460", "H 3.254 -2.827 -0.755", "H -0.707 -2.211 -2.619", "H -1.673 -0.684 0.230", "H -0.958 3.628 -1.789", "H -3.036 0.803 -0.285", "H -1.826 3.869 2.393", "H 1.184 1.714 -0.590", "H 1.790 2.661 0.558", "H 0.757 -2.368 -3.111", "H -0.589 0.982 2.995", "H 2.313 -0.559 1.776", "H 1.613 -4.073 0.680", "H 0.822 0.068 1.866", "H 0.390 0.472 -2.035", "H 0.162 -3.820 1.160", "H -1.544 -2.192 0.790", "H -2.310 2.876 -1.733"], "the products' complex": ["O -3.706 -1.232 1.309", "Sc -2.096 -1.589 -0.214", "O -2.364 0.303 -0.828", "O -0.576 -1.853 -1.722", "O -0.715 -1.768 1.244", "Sc 1.600 1.228 -0.486", "O 1.477 -0.530 0.820", "O 3.737 0.565 -0.497", "O 2.187 2.863 -1.380", "O 0.998 0.099 -2.036", "O -3.129 -3.153 -0.804", "O -0.440 1.795 -0.083", "O 2.033 2.230 1.510", "H -3.613 -0.482 1.919", "H 4.439 1.234 -0.532", "H -0.063 -2.675 -1.746", "H 1.949 3.195 1.571", "H 0.599 -1.026 1.027", "H 4.048 -0.123 0.113", "H -4.013 -1.978 1.850", "H 2.991 3.393 -1.302", "H -3.213 0.751 -0.942", "H 0.088 -1.070 -1.876", "H 0.935 0.468 -2.928", "H -0.664 2.187 0.774", "H -3.971 -3.478 -0.458", "H -0.966 -1.807 2.178", "H -1.245 1.225 -0.383", "H 2.061 -0.647 1.583", "H 1.633 1.875 2.320"]}, "run_times": ["search by a learned potential (OrbMol-v2) plus a model of solvation (30 atoms): 668 s on 32 vCPUs (Intel Xeon).", "convergence of saddles, with the descents to their ends, by B3LYP-D4 in C-PCM water, in PySCF, 2 runs (30 atoms): 807 to 1,306 s each on 16 vCPUs (AMD EPYC, Intel Xeon).", "relaxation of the lowest candidates by B3LYP-D4 in C-PCM water, in PySCF, 4 runs (30 atoms): 429 to 850 s each on 16 vCPUs (AMD EPYC, Intel Xeon).", "search by a learned potential (OrbMol-v2) plus a model of solvation, 7 runs (13 to 30 atoms): 74 to 668 s each on 16 vCPUs (AMD EPYC, Intel Xeon).", "vibrations by B3LYP-D4 in C-PCM water, in PySCF, 4 runs (30 atoms): 856 to 1,093 s each on 32 vCPUs (AMD EPYC).", "def2-TZVPD single points in PySCF, in four functionals in SMD water, and in ωB97M-V also in C-PCM and a vacuum, 6 runs (30 atoms): 1,020 to 1,318 s each on 8 vCPUs (AMD EPYC, Intel Xeon).", "relaxation of the lowest candidates by B3LYP-D4 in C-PCM water, in PySCF, 2 runs (17 atoms): 308 to 338 s each on 8 vCPUs (AMD EPYC).", "vibrations by B3LYP-D4 in C-PCM water, in PySCF, 2 runs (17 atoms): 398 to 406 s each on 16 vCPUs (AMD EPYC).", "def2-TZVPD single points in PySCF, in four functionals in SMD water, and in ωB97M-V also in C-PCM and a vacuum, 5 runs (3 to 17 atoms): 18 to 538 s each on 4 vCPUs (AMD EPYC).", "relaxation of the lowest candidates by B3LYP-D4 in C-PCM water, in PySCF, 3 runs (3 to 13 atoms): 17 to 136 s each on 4 vCPUs (AMD EPYC).", "vibrations by B3LYP-D4 in C-PCM water, in PySCF, 3 runs (3 to 13 atoms): 7 to 149 s each on 4 vCPUs (AMD EPYC, Intel Xeon).", "search by a learned potential (OrbMol-v2) plus a model of solvation, 2 runs (3 to 10 atoms): 10 to 258 s each on 4 vCPUs (AMD EPYC)."]}